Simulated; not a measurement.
{"formula": "Sr2ZrSnO6", "space_group": "Fm-3m", "property": "elastic stiffness", "method": {"name": "r²SCAN, from the stresses under strains of about 1% with the atoms relaxed, at 0 K", "program": "dft", "known_error": "In our tests of r²SCAN on semiconductors and insulators without moments, the bulk modulus was typically 6% from the measured one (167 crystals), and the shear modulus 4%, mostly too high (57)."}, "notes": ["The constants are the independent ones, in Voigt's notation.", "The first three moduli are a polycrystal's, as Hill's means of Reuss's and Voigt's bounds, and they give the sound speeds and the Debye temperature. The hydrostatic bulk modulus is a single crystal's, in the limit of zero pressure. The minimum conductivity is Cahill's estimate of what vibrations alone would carry in the same solid fully disordered, at high temperature, and isn't the crystal's.", "An elastically stable crystal can still have unstable vibrations.", "The values leave out spin–orbit coupling.", "The remaining notes are on the crystal's structure and ground state.", "The gap in r²SCAN is typically 20 to 30% too narrow, by our tests."], "structure": {"cell": {"a": 8.204}, "sites": [["Sr", "8c", 0.25, 0.25, 0.25], ["Zr", "4a", 0, 0, 0], ["Sn", "4b", 0.5, 0.5, 0.5], ["O", "24e", 0.2518, 0, 0]], "relaxed_in": "r²SCAN", "starting_structure": "a calculated one from the Materials Project"}, "values": {"bulk_modulus_GPa": 168, "shear_modulus_GPa": 97.4, "young_modulus_GPa": 245, "poisson_ratio": 0.26, "elastically_stable": true, "elastic_constants_GPa": {"C11": 328, "C12": 87.5, "C44": 84.6}, "density_g_per_cm3": 5.79, "hydrostatic_bulk_modulus_GPa": 168, "bulk_modulus_bounds_GPa": [168, 168], "shear_modulus_bounds_GPa": [96.0, 98.8], "universal_anisotropy_index": 0.15, "bulk_over_shear_modulus": 1.72, "young_moduli_along_x_y_z_GPa": [291, 291, 291], "linear_compressibilities_along_x_y_z_per_TPa": [1.99, 1.99, 1.99], "longitudinal_sound_speed_km_per_s": 7.17, "transverse_sound_speed_km_per_s": 4.1, "mean_sound_speed_km_per_s": 4.56, "debye_temperature_K": 566, "minimum_lattice_thermal_conductivity_W_per_m_K": 1.5}, "ground_state": {"method": "r²SCAN", "program": "dft", "energy_above_hull_meV_per_atom": 33, "magnetic_order": "none"}, "notes_on_the_results": {"notes": ["The remaining notes are on the crystal's structure and ground state.", "The crystal lies 33 meV per atom above another structure of this formula, one from Alexandria in space group P2_1/c."]}, "run_times": {"this_property": ["r²SCAN relaxation in a fixed cell for the elastic constants, 2 runs (10 atoms, 5×5×5 k-mesh, 4 steps): 12 to 14 s each on 4 vCPUs (AMD EPYC)."]}}